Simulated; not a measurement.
{"formula": "GdNpRu2", "space_group": "P4/mmm", "property": "electric field gradients and quadrupole couplings", "method": {"name": "r²SCAN", "program": "dft", "known_error": "In our tests on 74 crystals, none a known magnet or with a U, 83 quadrupole couplings lay typically 10% from the measured ones, but small ones can be far off, and in four salts with nearly degenerate d orbitals Fe's Mössbauer splittings were mostly 1.6 to 3 times too large."}, "notes": ["The gradients are for atoms at rest. Vzz is the tensor's principal value of largest size. A coupling is the size of eQVzz/h, for the isotope's tabulated quadrupole moment Q (Stone, IAEA, INDC(NDS)-0833, 2021).", "Spin–orbit coupling is left out, which can move the gradients at and beside Gd and Np. In our tests it moved some heavy elements' by next to nothing, and Bi's in Bi₂Se₃ by over half.", "The gradient at Gd is less sure than the known error says: in our tests on three metals, Gd's was 0.4 to 1.6 times the measured one.", "The gradients are those of the magnetic state, whose order, uneven filling of the orbitals or slight distortion can give a site a gradient or an asymmetry that the structure's symmetry forbids. Where it makes a site's atoms differ, the largest is given. An NQR line leaves out the hyperfine field of that order, which would split it.", "The remaining notes are on the crystal's structure and ground state.", "A partly filled 5f shell has several states in r²SCAN, and a calculation can end in one that is up to 0.1 eV per atom above the lowest, with another gap and another ranking of the magnetic orders. In our tests, r²SCAN's volumes for metals with moments on uranium, plutonium or americium ran from 6% too small to 15% too large.", "The ground state's moments on neptunium are the spins alone, without the orbital moments that spin–orbit coupling brings. The real moments on neptunium, and their order, may be quite different, and in many such metals they vanish.", "DFT can miss strong correlation in the 5f bands of neptunium, so the real states at the Fermi level may be quite different.", "r²SCAN can give a metal moments that are too large, or that the real one lacks, and can choose the wrong order."], "caution": "Some of these results are doubtful; see the notes after them.", "values": {"sites": {"Gd": {"Vzz_1e21_V_per_m2": -3.8, "asymmetry": 0.0, "Vzz_axis": "along c", "isotope": "155Gd", "quadrupole_coupling_size_MHz": 117, "highest_NQR_line_MHz": 58.3}, "Np": {"Vzz_1e21_V_per_m2": null}, "Ru": {"Vzz_1e21_V_per_m2": 0.54, "asymmetry": 0.0, "isotope": "101Ru", "quadrupole_coupling_size_MHz": 5.98, "highest_NQR_line_MHz": 1.79}}}, "structure": {"cell": {"a": 3.367, "c": 6.959}, "sites": [["Gd", "1a", 0, 0, 0], ["Np", "1b", 0, 0, 0.5], ["Ru", "2h", 0.5, 0.5, 0.2777]], "relaxed_in": "r²SCAN", "starting_structure": "a calculated one from the Open Quantum Materials Database"}, "ground_state": {"method": "r²SCAN", "program": "dft", "energy_above_hull_meV_per_atom": 73, "magnetic_order": "ferrimagnetic"}, "notes_on_the_results": {"notes": ["In 10²¹ V/m², Vzz comes out as −15.0 (asymmetry 0.00) at Np. That isn't given as a value, since the f shell may be partly filled, and this calculation can't be relied on for which of its orbitals are filled.", "At Ru, a coarser mesh of k-points may change the gradient by up to a quarter, or by 0.04 × 10²¹ V/m² where it is small.", "The remaining notes are on the crystal's structure and ground state.", "Learned potentials relaxed some other structures of this formula and put them higher, and DFT didn't calculate them, so one may still be lower."]}, "run_times": {"this_property": ["r²SCAN single point with electric field gradients, 2 runs (4 atoms, spin-polarised): 2.1 min (5,054 k-points) and 4.6 min (12,672 k-points) on 16 vCPUs (Intel Xeon)."]}}